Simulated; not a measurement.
{"formula": "ErAl", "space_group": "Pbcm", "property": "relaxed structure and formation energy", "method": {"name": "r²SCAN", "program": "our DFT code", "known_error": "On compounds of trivalent lanthanides with 4f in the core in our tests, it missed measured volumes by 1.5% and five formation enthalpies by 0.1 eV per atom on average. Its competing phases and elements may have used one too. Put on one zero, their energies agreed within 0.13 meV per atom in nine of ten, but about one magnetic run in fifty ended in another state."}, "notes": ["A learned potential took the relaxation's first steps, and DFT finished it. No distortion of lower symmetry was looked for, except any that an order of spins or orbitals brings, so the crystal may be unstable against one.", "The hull is built from a list of measured and predicted phases of these elements, in the same method. Most of those were relaxed by a learned potential and then loosely by DFT, which in a few left the potential's cell as it was.", "The states at the Fermi level are averaged over about 0.1 eV.", "A label such as Er1 counts that element's sites, in the structure's order.", "Er is calculated as trivalent, with its 4f electrons held in the core, so their moment and levels are left out. Its PAW file is pslibrary's, regenerated with an added f projector that was set by agreement with VASP."], "caution": "Some of these results are doubtful; see the notes after them.", "values": {"formation_energy_eV_per_atom": -0.47, "energy_above_hull_meV_per_atom": 0, "band_gap_eV": 0.0, "states_at_fermi_level_per_eV_per_atom": 0.6, "unenhanced_sommerfeld_coefficient_mJ_per_K2_per_mol_of_atoms": 1.42, "density_g_per_cm3": 7.13, "volume_Å3_per_atom": 22.61, "magnetic_order_without_4f_moments": "none", "dimensions_of_bonding": 3, "is_polar": false, "nearest_neighbours_Å": {"Al–Al": 2.71, "Er–Al": 3.02}, "neighbours": {"Er1": "8 Al at 3.02 to 3.50 Å and 5 Er (1 at 3.27, 2 at 3.34 and 2 at 3.54 Å)", "Er2": "8 Al at 3.03 to 3.35 Å and 5 Er (1 at 3.27, 2 at 3.37 and 2 at 3.54 Å)", "Al1": "4 Al (2 at 2.71 and 2 at 2.78 Å) and 8 Er at 3.18 to 3.50 Å [icosahedron]", "Al2": "2 Al at 2.71 Å (62° apart) and 8 Er at 3.02 to 3.25 Å"}, "lowest_mixture_of_other_formulas": [{"formula": "ErAl2", "space_group": "Fd-3m", "share_of_atoms": 0.5, "formation_energy_eV_per_atom": -0.573, "structure_is_from": "the Materials Project"}, {"formula": "Er2Al", "space_group": "Pnma", "share_of_atoms": 0.5, "formation_energy_eV_per_atom": -0.336, "structure_is_from": "the Materials Project"}], "energy_above_that_mixture_meV_per_atom": -15}, "measured": ["The measured magnetic order is antiferromagnetic, at 4.2 K, by magnetisation measurements, on a levitation-melted sample (Barbara et al., Journal of Applied Physics, 1968). The calculation holds the 4f electrons of Er in the core, and so leaves out their moments.", "The measured Néel temperature is 13 K, by magnetisation measurements, on a levitation-melted sample (Barbara et al., Journal of Applied Physics, 1968). The calculation holds the 4f electrons of Er in the core, and so leaves out their moments.", "A real order can be non-collinear, or repeat over a longer distance than any of the few arrangements that are calculated.", "Measured: density 7.082 g/cm³ (X-ray density)."], "structure": {"cell": {"a": 5.774, "b": 11.281, "c": 5.553}, "sites": [["Er", "4d", 0.0997, 0.1675, 0.25], ["Er", "4d", 0.338, 0.484, 0.25], ["Al", "4c", 0.5672, 0.25, 0], ["Al", "4d", 0.1609, 0.9018, 0.25]], "relaxed_in": "r²SCAN", "before_relaxation": {"source": "a calculated one from the Materials Project", "space_group": "Pbcm", "cell": {"a": 5.771, "b": 11.284, "c": 5.55}, "sites": [["Er", "4d", 0.0997, 0.168, 0.25], ["Er", "4d", 0.3382, 0.4838, 0.25], ["Al", "4c", 0.5687, 0.25, 0], ["Al", "4d", 0.1609, 0.9023, 0.25]]}}, "notes_on_the_results": {"notes": ["The formation energy is relative to hcp Er (with weak ferromagnetic 5d moments in r²SCAN; another order or stacking of that metal may lie slightly lower) and fcc Al.", "Learned potentials relaxed some other structures of this formula and put them higher, and DFT didn't calculate them, so one may still be lower. The nearest are in space groups Cmcm and Pm-3m, and are estimated to lie about 20 and 50 meV per atom higher.", "The relaxed crystal is itself among the listed phases, one from the Materials Project, and the Materials Project or the COD lists a sample in its space group.", "Formation energies here have false steps from one lanthanide to the next. The energy above the hull mostly cancels these steps. These calculations overstate the lanthanides' contraction. In our r²SCAN tests against measured cells, insulators' volumes were typically 2% too large with Pr or Nd and 1 to 2% too small with Dy to Tm, against 0.5% too large with Y, La or Lu.", "No lower state came from starting with parallel or opposed spins.", "In r²SCAN the crystal came out without moments, but a metal with much Er can have a lower state with weak 5d moments, as the element has. Its formation energy, and any height above the hull, would then be slightly too high."]}, "run_times": {"relaxation_and_ground_state": ["The learned potential PET-OMat, first guess at the structure, which DFT may not use (16 atoms): 10 s on 4 vCPUs (AMD EPYC).", "Our DFT code, r²SCAN single point, 2 runs (16 atoms): 14 s (100 k-points, light settings) and 35 s (24 k-points, spin-polarised) on 4 vCPUs (AMD EPYC).", "Our DFT code, r²SCAN single point, 9 runs (16 atoms): from 8 s (252 k-points) to 17 s (100 k-points, spin-polarised, light settings) on 16 vCPUs (AMD EPYC), summing to 1.8 min.", "Our DFT code, r²SCAN relaxation (16 atoms, 120 k-points, 6 steps): 14 s on 16 vCPUs (AMD EPYC).", "Our DFT code, r²SCAN single point with band energies (16 atoms, 144 k-points, bands at 133 k-points): 22 s on 16 vCPUs (AMD EPYC).", "Together these used 42 vCPU-minutes."]}}